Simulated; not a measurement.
{"what": "Modifying a surface, as before an etch: added H, on bare Pd(111)", "coverage": "18 H atoms in the cell, which is 22.9 per nm², or 3/2 for each (1×1) cell of the unreconstructed face", "series": "The coverage changes, through 1, 3, 4, 6, 9, 12 and 18 in the cell.", "method": "Plane-wave PAW DFT in our DFT code, with a smooth cutoff centred on 570 eV, a shifted 4×4 mesh, a dipole correction, and Gaussian smearing of 0.2 eV, extrapolated to zero. Slabs and gases were relaxed in r²SCAN+rVV10. RPBE and rev-vdW-DF2 are single points on the r²SCAN+rVV10 structures and lattice, and of those only rev-vdW-DF2 has dispersion. The cell keeps the untreated lattice, so a modified layer can be strained. Energies have no zero-point, thermal or spin–orbit terms, and none is a barrier. Each slab's energy had a search for lower electronic states, spin-polarised ones included. Each gas is the lowest of a few shapes, in each functional's own lowest spin, which needn't be the measured ground state.", "starting_surface": "Pd₆₀, over 78.6 Å². The slab was cut from the bulk crystal, with 5 atomic layers. The lowest 2 are held at the bulk's places.", "search": "Basin hopping with short anneals, on the learned potentials PET-MAD-XS and PET-MAD-S (1.6), which have no spin, tried 23,982 structures, with the added atoms on the surface, in its bonds and beneath it. From the lowest, 200 more were tried on another learned potential. The lowest structures on like materials and with other added elements were also tried here, first on a learned potential. The surface's own atoms could move, but none was added or lost. A structure didn't count if a molecule had come off (but for a hydride that hydrogen bonds hold), if two like added atoms had bonded, if one lay among the held atoms, or if it stood over 6 Å above the starting top. DFT calculated 20 of them and relaxed 11, with PET-MAD-S choosing the optimiser's steps. The lowest in this cell needn't be the real surface's form, nor one that it can reach.", "known_errors": "This kind's check against measurements passed for structures, and missed for energies and levels. In r²SCAN+rVV10, 25 bond lengths of adatoms on metals, Si and Ge were off by a mean 1.3% (0.03 Å), and the commonest site was right in all 30 layers, though for I on Ni(100) the lowest structure was a rebuilt one, and not the measured overlayer. It overbound H, O, Cl and I on metals by a mean 12% of the bond to the free atom (0.41 eV in 14 cases, against a mark of 8%), and by 28% in the four with a halogen. On those 14, rev-vdW-DF2 erred by 12% and RPBE by 5%. They take the lowest calculated coverage, which can be below the measured one. In r²SCAN+rVV10, eight changes of a work function, ionisation energy or electron affinity were off by a mean 38% (0.51 eV, against a mark of 25%), and 11 of 12 measured signs were right. The largest error was 87% (2.6 eV), for O on diamond, where the search found a rebuilt layer that the real surface needn't have. Against nine measured enthalpies of reactions among main-group gases, the bare electronic energies were off by a mean 2% (0.16 eV) in r²SCAN+rVV10, 8% in RPBE, 5% in rev-vdW-DF2 and 2% in HSE06. Against four of tungsten's fluorides, which also lack spin–orbit coupling, r²SCAN+rVV10 overbound by a mean 7% (0.9 eV). Removal energies haven't been checked against measurements, and aren't etch rates. They can jump by several eV between coverages, with how well the hole heals. Of about 1,600 whose remaining atoms another calculation also reached, a fifth were over 10% lower with the rest in its lowest known form. RPBE's removal energies can be far below the others'. In one test each on Si, TiN and HfO₂, relaxing the slabs in RPBE at its own volume raised them by 1, 5 and 19% (up to 0.65 eV), which closed under a fifth of that difference. A second search, twice as hard and from another seed, ended over 0.05 eV a cell above or below the first in 3 of 78 plain overlayers, and in 33 of 76 rebuilt layers. Those 33 differed by a median 3% of the mean reaction energy (0.04 eV), and four by over 10%. On the same structures and one k-point, VASP differed from our DFT code by a mean 0.7% in both 173 reaction energies (0.01 eV) and 100 removal energies (0.03 eV). Lower structures can still have been missed. A rebuilt layer's shift of levels depends on the structure that its search ended in, which all the methods share. In 76 such layers a second search moved it by a mean 22% (0.24 eV) in r²SCAN+rVV10, and by up to 2 eV, with a change of sign. It moved 78 plain overlayers' shifts by a mean 4%, and seven of those by 0.05 to 0.5 eV.", "doubts": ["Some of these results are doubtful; see the notes after them."], "lowest_structure_in_r²SCAN+rVV10": "Back bonds broken in the cell: 0. Added atoms that lie beneath a neighbour: 6.", "reaction_energies_eV (negative is downhill)": [{"reaction": "1/2 H₂(g) → H(surface)", "mean_from_the_starting_surface": {"r²SCAN+rVV10": -0.42, "RPBE": -0.18, "rev-vdW-DF2": -0.34}, "methods_on_its_sign": "they agree", "mean_from_12_to_18_in_the_cell": {"r²SCAN+rVV10": -0.12, "RPBE": 0.06, "rev-vdW-DF2": -0.07}}, {"reaction": "H(g) → H(surface)", "mean_from_the_starting_surface": {"r²SCAN+rVV10": -2.75, "RPBE": -2.47, "rev-vdW-DF2": -2.77}, "methods_on_its_sign": "they agree"}], "taking_off_an_atom": {"about": "The energy to take one atom of the surface into the gas, alone or with ligands from within 5 Å. PET-MAD-S ranked up to 12 unlike atoms that have enough within that reach, mostly with only their own and the nearest others, and DFT relaxed what the easiest of those left behind. That had no further search, so each value is an upper bound on its reaction's energy in this cell. A lone atom was taken from a modified site. Bonds and moves are net changes, since a like atom can drop into the hole. Only these products were tried.", "from_this_surface": [{"leaves_as": "Pd(g)", "its_unpaired_electrons_in_r²SCAN+rVV10": 0, "energy_eV": {"r²SCAN+rVV10": 5.78, "RPBE": 4.15, "rev-vdW-DF2": 5.24}, "methods_on_the_sign": "they agree", "bonds_cut": {"Pd–Pd": 9, "Pd–H": 3}, "atoms_tried": 1, "largest_move_of_the_rest_Å": 0.16, "doubts": ["Some of these results are doubtful; see the notes after them."], "notes_on_the_results": {"doubts": ["It's magnetic in r²SCAN+rVV10 (12.2 μB over all atoms) but hardly or not at all in RPBE, so that may be r²SCAN's known excess of magnetism.", "In r²SCAN+rVV10 the program warned of: unconfirmed state.", "In RPBE the program warned of: unconfirmed state.", "In rev-vdW-DF2 the program warned of: unconfirmed state."]}}], "from_the_starting_surface": [{"leaves_as": "Pd(g)", "its_unpaired_electrons_in_r²SCAN+rVV10": 0, "energy_eV": {"r²SCAN+rVV10": 5.48, "RPBE": 3.9, "rev-vdW-DF2": 4.99}, "methods_on_the_sign": "they agree", "bonds_cut": {"Pd–Pd": 9}, "atoms_tried": 1, "largest_move_of_the_rest_Å": 0.06, "doubts": ["Some of these results are doubtful; see the notes after them."], "notes_on_the_results": {"doubts": ["It's magnetic in r²SCAN+rVV10 (23.8 μB over all atoms) but hardly or not at all in RPBE, so that may be r²SCAN's known excess of magnetism.", "In r²SCAN+rVV10 the program warned of: unconfirmed state.", "In RPBE the program warned of: unconfirmed state.", "In rev-vdW-DF2 the program warned of: unconfirmed state."]}}]}, "the_modified_layer": {"about": "All in r²SCAN+rVV10, as means over each group. For the surface's own atoms, two numbers are the values before and after the modification. Bonds are judged by distance. A back bond joins two of the starting surface's atoms, other than H and terminal groups, and counts as broken once it's 25% longer or another atom has gone into it. ICOHP (more negative for a stronger covalent bond, and not a bond energy) and the bond order ICOBI come from our DFT code's own, still provisional projection, and compare only between bonds of the same elements. Bader's charges are left out where their basins are in doubt. Löwdin's depend on the projection, and show only trends.", "added_atoms": [{"atoms": "12 H, bonded to 3 Pd, in an fcc hollow", "height_over_those_Å": 0.83, "Bader_charge_e": -0.08, "Löwdin_charge_e": -0.14, "H–Pd": {"length_Å": 1.793, "ICOHP_eV": -1.66, "ICOBI": 0.24}}, {"atoms": "6 H, bonded to 6 Pd, with at least one of those over 0.6 Å above it", "height_over_those_Å": 0.06, "Bader_charge_e": -0.06, "Löwdin_charge_e": -0.14, "H–Pd": {"length_Å": 1.984, "range_Å": [1.9, 2.07], "ICOHP_eV": -0.99, "ICOBI": 0.13}}], "lowest_and_highest_added_atom_over_the_starting_top_Å": [-3.27, 1.03], "mean_distance_to_the_nearest_like_added_atom_Å": {"H": 2.75}, "the_surface's_atoms": [{"atoms": "12 Pd, bonded to 1 H of the added atoms", "rise_Å": 0.07, "Bader_charge_e": [0.02, 0.0], "change_of_Löwdin_charge_e": -0.01, "size_of_the_Hirshfeld_moment_μB": [0.44, 0.17], "back_bonds_an_atom": {"before": 12.0, "kept": 12.0}, "kept_back_bonds": {"to": "Pd", "length_Å": [2.75, 2.78], "ICOHP_eV": [-0.86, -0.78], "ICOBI": [0.142, 0.125]}}, {"atoms": "12 Pd, bonded to 2 H of the added atoms", "rise_Å": 0.08, "Bader_charge_e": [0.02, 0.02], "change_of_Löwdin_charge_e": 0.03, "size_of_the_Hirshfeld_moment_μB": [0.44, 0.14], "back_bonds_an_atom": {"before": 12.0, "kept": 12.0}, "kept_back_bonds": {"to": "Pd", "length_Å": [2.75, 2.783], "ICOHP_eV": [-0.86, -0.73], "ICOBI": [0.142, 0.122]}}, {"atoms": "12 Pd, bonded to 3 H of the added atoms", "rise_Å": 0.19, "Bader_charge_e": [-0.04, 0.09], "change_of_Löwdin_charge_e": 0.19, "size_of_the_Hirshfeld_moment_μB": [0.35, 0.01], "back_bonds_an_atom": {"before": 9.0, "kept": 9.0}, "kept_back_bonds": {"to": "Pd", "length_Å": [2.754, 2.771], "ICOHP_eV": [-0.91, -0.72], "ICOBI": [0.171, 0.128]}}], "broken_back_bonds_in_the_cell": 0, "the_cell's_net_and_summed_absolute_moments_μB": {"before": [24.22, 24.2], "after": [12.35, 12.5], "note": "8.8 of that last sum lies on the held atoms at the slab's back, and not in the modified layer."}}, "levels_eV": {"work_function_before_and_after": {"r²SCAN+rVV10": [5.26, 5.47], "RPBE": [5.03, 5.18], "rev-vdW-DF2": [5.5, 5.55]}, "its_change": {"r²SCAN+rVV10": 0.21, "RPBE": 0.15, "rev-vdW-DF2": 0.05}}, "other_structures": {"others_that_r²SCAN+rVV10_relaxed_to_within_0.01_to_0.2_eV_a_cell": 5, "some_with_other_sites_or_bonds (which needn't be the next lowest)": [{"r²SCAN+rVV10_energy_above_this_one_eV_a_cell": 2.51, "added_atoms": "6 H bonded to 2 Pd; 6 H bonded to 3 Pd, in an fcc hollow; 6 H bonded to 3 Pd, in an hcp hollow. Broken bonds of the surface's own: 0."}]}, "structure": {"about": "Relaxed in r²SCAN+rVV10, in Cartesian Å, and without its 24 deepest atoms.", "cell": [[9.529, 0.0, 0.0], [-4.765, 8.253, 0.0], [0.0, 0.0, 28.0]], "added": ["H 9.52 0.00 12.01", "H 0.00 5.50 12.01", "H 0.00 2.75 12.01", "H 4.76 2.75 12.01", "H -0.01 8.25 12.01", "H 4.76 5.50 12.01", "H 7.14 4.12 12.00", "H -2.39 6.88 12.00", "H 2.38 1.38 12.00", "H 7.14 1.37 12.00", "H 2.38 6.88 12.00", "H 2.37 4.13 12.00", "H 4.01 6.87 7.76", "H 4.00 1.38 7.76", "H -0.75 1.37 7.76", "H 4.01 4.13 7.75", "H -0.78 6.88 7.73", "H -0.81 4.12 7.71"], "others": ["Pd -0.80 4.13 11.18", "Pd -0.80 6.88 11.18", "Pd 8.73 1.38 11.18", "Pd 3.97 6.88 11.18", "Pd 3.97 1.38 11.18", "Pd 3.97 4.13 11.18", "Pd 1.58 0.00 11.17", "Pd 6.35 5.50 11.17", "Pd 6.35 2.75 11.17", "Pd 1.58 2.75 11.17", "Pd 6.35 0.00 11.17", "Pd 1.58 5.50 11.17", "Pd -1.61 5.50 8.86", "Pd 7.92 2.75 8.86", "Pd -1.61 8.25 8.86", "Pd -3.96 6.88 8.86", "Pd 5.57 4.13 8.86", "Pd 0.80 1.37 8.86", "Pd 0.80 4.13 8.85", "Pd 0.80 6.88 8.85", "Pd 5.57 1.37 8.85", "Pd 3.15 8.25 8.85", "Pd 3.15 2.75 8.85", "Pd 3.15 5.50 8.85", "Pd 0.01 5.50 6.51", "Pd 0.01 2.75 6.51", "Pd 0.01 8.25 6.51", "Pd 4.77 5.50 6.51", "Pd -4.76 8.25 6.51", "Pd 4.77 2.75 6.51", "Pd 7.13 4.13 6.50", "Pd -2.40 6.88 6.50", "Pd 7.13 1.37 6.50", "Pd 2.37 1.37 6.50", "Pd 2.37 4.13 6.50", "Pd 2.37 6.88 6.50"]}, "notes_on_the_results": {"doubts": ["It's magnetic in r²SCAN+rVV10 (12.5 μB over all atoms) but hardly or not at all in RPBE, so that may be r²SCAN's known excess of magnetism.", "In r²SCAN+rVV10 the program warned of: unconfirmed state.", "In RPBE the program warned of: unconfirmed state.", "In rev-vdW-DF2 the program warned of: unconfirmed state.", "Of the starting surface: It's magnetic in r²SCAN+rVV10 (24.2 μB over all atoms) but hardly or not at all in RPBE, so that may be r²SCAN's known excess of magnetism."]}, "run_times": ["r²SCAN+rVV10 relaxation of the starting surface in our DFT code, with other functionals' single points (60 atoms): 1,795 s on 16 vCPUs (AMD EPYC).", "r²SCAN+rVV10 relaxations of a gas in our DFT code, with other functionals' single points, 3 runs (1 to 2 atoms): 29 to 261 s each on 8 vCPUs (AMD EPYC).", "relaxations with the treatment undone, on the learned potential PET-MAD-S (1.6): 20 s on 32 vCPUs (AMD EPYC).", "r²SCAN+rVV10 relaxations of the surfaces that products leave behind, in our DFT code, with other functionals' single points, 2 runs (59 to 77 atoms): 1,076 to 1,415 s each on 32 vCPUs (AMD EPYC).", "basin hopping on the learned potentials PET-MAD-XS and PET-MAD-S (1.6), 2 runs (78 atoms): 1,691 to 2,330 s each on 16 vCPUs (AMD EPYC, Intel Xeon).", "random changes to structures, with no calculation: 7 s on 4 vCPUs (AMD EPYC).", "relaxations with a learned potential, and not DFT, 3 runs (78 atoms): 3 to 21 s each on one shared H100.", "r²SCAN+rVV10 relaxations of a coverage's candidates in our DFT code, with other functionals' single points (78 atoms): 4,307 s on 32 vCPUs (AMD EPYC)."]}